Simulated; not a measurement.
{"formula": "HfRu2Zn", "space_group": "P4/mmm", "property": "magnetic ground state among collinear orders", "method": {"name": "r²SCAN", "program": "dft", "known_error": "On metals with no moment on V to Ni or in an f shell in our tests, it told rightly whether a magnet has a net moment or is an antiferromagnet in 4 of 7, gave moments to 7 of 18 that have no magnetic order, and made weak magnets' moments several times too large. Its competing phases and elements may have used any of our builds. Put on one zero, their energies agreed within 0.13 meV per atom in nine of ten, but about one magnetic run in fifty ended in another state."}, "notes": ["The moments are spins alone, and a site's is that within a sphere whose radius is about 0.4 of its atom's shortest bond.", "The values with spin–orbit coupling rest on a further run, with no atom moved and the spins started along c. All the others leave it out.", "The magnetic orders were compared without spin–orbit coupling, which is strong on Ru, and can change which is lowest."], "caution": "Some of these results are doubtful; see the notes after them.", "structure": {"cell": {"a": 4.315, "c": 3.236}, "sites": [["Hf", "1a", 0, 0, 0], ["Ru", "2e", 0, 0.5, 0.5], ["Zn", "1c", 0.5, 0.5, 0]], "relaxed_in": "r²SCAN", "starting_structure": "a calculated one from the Alexandria database"}, "values": {"magnetic_order": "ferromagnetic", "kind_of_order_is_decided_in_this_method": true, "net_moment_μB_per_formula_unit": 0.6, "magnetisation_T": 0.12, "site_moments_μB": {"Hf": -0.05, "Ru": 0.34}, "spin_polarisation_at_fermi_level_percent": -36, "with_spin_orbit": {"sizes_of_spin_moments_μB": {"Ru": 0.32}, "net_spin_moment_μB_per_formula_unit": 0.58}, "without_it_on_the_same_k_points": {"sizes_of_spin_moments_μB": {"Ru": 0.32}, "net_spin_moment_μB_per_formula_unit": 0.57}, "list_of_orders": [{"order": "parallel spins", "energy_meV_per_magnetic_atom": 0}, {"order": "no moments", "energy_meV_per_magnetic_atom": 8.9}]}, "ground_state": {"method": "r²SCAN", "program": "dft", "energy_above_hull_meV_per_atom": 96}, "notes_on_the_results": {"notes": ["By their coarse meshes of k-points, the list's energies can be several meV off.", "The polarisation is averaged over about 0.1 eV, and is negative since it favours the minority spin.", "DFT often gives a metal weak moments that the real one lacks, so this one's may not be real.", "This is the lowest state found from eight collinear starts. The list's distances and energies, per Ru, are from rougher runs with fewer k-points, on the structure relaxed from parallel spins. With the two compared states relaxed and with the full k-points, the best other state lies 9.1 meV per Ru higher."]}}